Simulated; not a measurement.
{"material": "NiAl(110) on N-ended TaN(0001) (tungsten carbide structure)", "family": "metal films on conducting carbides and nitrides", "design": {"metal": "NiAl(110)", "substrate": "theta-TaN(0001):N"}, "interface": "NiAl(110) on N-ended TaN(0001) (tungsten carbide structure)", "metal_structure": "caesium chloride", "model": "A clean film on a clean face, at 0 K. It is strained to a common cell with at least six of its atoms to a layer, and never to a smaller one or a multiple of that, even where the two lattices match, so it usually meets the face at many different sites. The work of adhesion is the work to part them, or twice the metal's surface energy if that is less. The contact angle follows from it by the Young–Dupré equation.", "method": "r²SCAN+rVV10 with PAW at 450 eV, in the DFT code. The learned potential PET-MAD searched for the face's reconstruction and the film's placing, and DFT relaxed the lowest that it found, with the ceramic's lower half held and the film's outer layers rigid. There is no dipole correction. Each material's crystal and surface energy, and an insulator's band edges, were calculated once beforehand, and aren't among this design's timed runs.", "check_against_measurements": {"summary": "The work of adhesion was compared with published wetting, mostly read at second hand (Samsonov 1980, Xiao 1996, Nicholas 1998, Frage 2002, and others). Nearly all is of liquid drops, whose works were divided by 0.78, the median ratio of the liquids' measured tensions to the calculated surface energies. Only six pairs on these crystals were scored, too few for a verdict. Changes between Ag, Cu, Co and Ni on TiN were 0.89 J/m² off, against 1.68 for predicting none. The one change of substrate was 2.7 J/m² off, against a single doubtful angle for Co on ZrN, so the least change is supported only for a change of metal. On TiN and TiC, Ag, Cu, Co and Sn came out 0.5 to 1.2 J/m² too high. Pairs that reacted in the laboratory or were disputed were left out, though some are allowed here, such as Co on TiC. The angle was not scored, and the height is unchecked. Those six are all on the rock salt structure. Two that were found later, Cu on Mo₂C and Ag on Ti₂SnC, were missed by 0.1 and 0.2 J/m². The second was calculated to wet fully, so its value is just twice silver's surface energy. The other structures are unchecked, as are films of Sb, Bi and compounds.", "properties": {"work of adhesion": {"bar": "missed, with an error in a change of 1.30 J/m² where at most 0.45 was allowed, on 4 independent changes where 8 were needed", "least_change_taken_as_resolved": "1.5 J/m²"}}}, "warnings": ["This face's ending names its highest atoms, or an ionic crystal's highest cation, which needn't make up its whole outer plane.", "The film is perfectly ordered, and none of its elements is let gather at a face. Its contact angle is only formal."], "work_of_adhesion_J_per_m2": 3.74, "work_to_part_J_per_m2": 3.74, "work_to_part_before_sides_relax_J_per_m2": 5.49, "work_to_part_by_PET_MAD_J_per_m2": 2.93, "given_back_as_sides_relax_J_per_m2": {"film": 0.2, "ceramic": 1.55}, "contact_angle_degrees": 29, "metal_surface_energy_J_per_m2": 2.0, "ceramic_surface_energy_mean_of_both_faces_J_per_m2": 4.51, "first_layer_above_highest_ceramic_atom_angstrom": 1.49, "first_layer_to_nearest_ceramic_atom": {"Al–Ta": {"least_angstrom": 2.79, "mean_angstrom": 3.0, "film_atoms": 7, "film_atoms_near_the_least": 4, "near_means_within_angstrom": 0.35}, "Al–N": {"least_angstrom": 1.81, "mean_angstrom": 1.89, "film_atoms": 7, "film_atoms_near_the_least": 7, "near_means_within_angstrom": 0.35}, "Ni–Ta": {"least_angstrom": 2.92, "mean_angstrom": 3.15, "film_atoms": 7, "film_atoms_near_the_least": 5, "near_means_within_angstrom": 0.35}, "Ni–N": {"least_angstrom": 1.87, "mean_angstrom": 1.98, "film_atoms": 7, "film_atoms_near_the_least": 7, "near_means_within_angstrom": 0.35}}, "in_the_top_angstrom_of_a_cell_of_the_bare_face": "1 N", "area_angstrom2": 81.8, "film_principal_strains": [0.0387, -0.0259], "angle_as_laid_between_film_shortest_in_plane_bond_and_face_shortest_repeat_degrees": 17.5, "k_mesh": [5, 2, 1], "crystals": ["TaN is indexed in P-6m2, with a = 2.930 Å, c = 2.880 Å, as DFT relaxed it. It started from the Crystallography Open Database's entry 1538016, which PET-MAD relaxed first.", "NiAl is indexed in Pm-3m, with a = 2.857 Å, as DFT relaxed it. It started from the Crystallography Open Database's entry 9008802, which PET-MAD relaxed first."], "structure_relaxed_by_PET_MAD": {"cell_angstrom": [[-4.395, 2.537, 0.0], [-5.86, -15.224, 0.0], [0.0, 0.0, 25.664]], "elements": ["Ta", "Ta", "Ta", "Ta", "Ta", "Ta", "Ta", "Ta", "Ta", "Ta", "Ta", "N", "N", "N", "N", "N", "N", "N", "N", "N", "N", "N", "Ta", "Ta", "Ta", "Ta", "Ta", "Ta", "Ta", "Ta", "Ta", "Ta", "Ta", "N", "N", "N", "N", "N", "N", "N", "N", "N", "N", "N", "Ta", "Ta", "Ta", "Ta", "Ta", "Ta", "Ta", "Ta", "Ta", "Ta", "Ta", "N", "N", "N", "N", "N", "N", "N", "N", "N", "N", "N", "Al", "Al", "Al", "Al", "Al", "Al", "Al", "Ni", "Ni", "Ni", "Ni", "Ni", "Ni", "Ni", "Al", "Al", "Al", "Al", "Al", "Al", "Al", "Ni", "Ni", "Ni", "Ni", "Ni", "Ni", "Ni", "Al", "Al", "Al", "Al", "Al", "Al", "Al", "Ni", "Ni", "Ni", "Ni", "Ni", "Ni", "Ni", "Al", "Al", "Al", "Al", "Al", "Al", "Al", "Ni", "Ni", "Ni", "Ni", "Ni", "Ni", "Ni"], "positions_angstrom": [[-7.32, -12.69, 5.5], [-5.855, -10.152, 5.5], [-8.785, -10.152, 5.5], [-4.39, -7.615, 5.5], [-7.32, -7.615, 5.5], [-2.925, -5.078, 5.5], [-5.855, -5.078, 5.5], [-1.46, -2.54, 5.5], [-4.39, -2.54, 5.5], [-4.39, 2.534, 5.5], [-2.925, -0.003, 5.5], [-5.86, -13.532, 6.962], [-4.395, -10.994, 6.962], [-7.325, -10.994, 6.962], [-7.325, -5.92, 6.962], [-5.86, -8.457, 6.962], [-5.86, -3.382, 6.962], [-4.395, -5.92, 6.962], [-4.395, -0.845, 6.962], [-2.93, -3.382, 6.962], [-8.79, -13.532, 6.962], [-1.465, -0.845, 6.962], [-7.325, -12.686, 8.377], [-5.86, -10.149, 8.377], [-8.79, -10.149, 8.377], [-4.395, -7.612, 8.377], [-7.325, -7.612, 8.377], [-2.93, -5.075, 8.377], [-5.86, -5.075, 8.377], [-1.465, -2.537, 8.377], [-4.395, -2.537, 8.377], [0.0, 0.0, 8.377], [-2.93, 0.0, 8.377], [-5.856, -13.542, 9.784], [-4.39, -10.992, 9.791], [-7.325, -10.988, 9.784], [-7.32, -5.921, 9.794], [-5.861, -8.454, 9.795], [-5.862, -3.38, 9.784], [-4.398, -5.912, 9.773], [-4.396, -0.843, 9.79], [-2.929, -3.382, 9.769], [-2.932, 1.682, 9.79], [-1.468, -0.841, 9.799], [-7.319, -12.683, 11.258], [-5.853, -10.14, 11.289], [-8.803, -10.154, 11.284], [-4.394, -7.6, 11.253], [-7.304, -7.603, 11.299], [-2.929, -5.057, 11.275], [-5.874, -5.057, 11.279], [-1.481, -2.53, 11.25], [-4.392, -2.537, 11.259], [-10.23, -12.708, 11.288], [-2.954, -0.021, 11.282], [-5.917, -13.556, 12.563], [-4.382, -10.997, 12.478], [-7.308, -10.978, 12.524], [-7.351, -5.889, 12.596], [-5.786, -8.426, 12.653], [-5.845, -3.372, 12.561], [-4.398, -5.919, 12.471], [-4.464, -0.867, 12.648], [-2.935, -3.372, 12.501], [-2.87, 1.675, 12.565], [-1.49, -0.857, 12.608], [-5.418, 0.401, 14.002], [-5.85, 3.334, 13.74], [-9.465, 0.169, 14.012], [-8.67, -5.722, 14.012], [-8.996, -2.799, 14.187], [-8.335, -8.644, 14.228], [-12.152, -9.034, 14.209], [-7.633, 1.756, 14.287], [-3.587, 1.981, 14.356], [-7.289, -1.079, 14.385], [-10.925, -4.501, 14.164], [-6.758, -4.096, 14.239], [-10.529, -7.246, 14.163], [-9.953, -10.458, 14.392], [-7.476, 0.31, 16.198], [-7.878, 3.123, 16.196], [-7.036, -2.672, 16.156], [-10.637, -5.888, 16.142], [-6.611, -5.576, 16.126], [-10.225, -8.786, 16.151], [-9.733, -11.783, 16.229], [-5.674, 1.898, 16.019], [-11.911, -10.517, 16.139], [-5.307, -1.004, 16.112], [-8.796, -4.332, 16.032], [-9.228, -1.354, 16.118], [-8.458, -7.136, 16.09], [-12.418, -7.535, 16.123], [-5.478, 0.426, 18.144], [-5.897, 3.326, 18.144], [-9.454, 0.063, 18.144], [-8.617, -5.736, 18.144], [-9.036, -2.836, 18.144], [-8.199, -8.636, 18.144], [-12.175, -8.998, 18.144], [-7.676, 1.694, 18.144], [-3.7, 2.057, 18.144], [-7.257, -1.205, 18.144], [-10.815, -4.468, 18.144], [-6.839, -4.105, 18.144], [-10.396, -7.367, 18.144], [-9.978, -10.267, 18.144], [-7.466, 0.245, 20.164], [-7.885, 3.144, 20.164], [-7.048, -2.655, 20.164], [-10.606, -5.917, 20.164], [-6.629, -5.555, 20.164], [-10.187, -8.817, 20.164], [-9.768, -11.717, 20.164], [-5.688, 1.876, 20.164], [-11.966, -10.448, 20.164], [-5.269, -1.024, 20.164], [-8.827, -4.286, 20.164], [-9.245, -1.386, 20.164], [-8.408, -7.186, 20.164], [-12.384, -7.548, 20.164]]}, "structure_relaxed_by_DFT": {"cell_angstrom": [[-4.395, 2.537, 0.0], [-5.86, -15.224, 0.0], [0.0, 0.0, 25.664]], "elements": ["Ta", "Ta", "Ta", "Ta", "Ta", "Ta", "Ta", "Ta", "Ta", "Ta", "Ta", "N", "N", "N", "N", "N", "N", "N", "N", "N", "N", "N", "Ta", "Ta", "Ta", "Ta", "Ta", "Ta", "Ta", "Ta", "Ta", "Ta", "Ta", "N", "N", "N", "N", "N", "N", "N", "N", "N", "N", "N", "Ta", "Ta", "Ta", "Ta", "Ta", "Ta", "Ta", "Ta", "Ta", "Ta", "Ta", "N", "N", "N", "N", "N", "N", "N", "N", "N", "N", "N", "Al", "Al", "Al", "Al", "Al", "Al", "Al", "Ni", "Ni", "Ni", "Ni", "Ni", "Ni", "Ni", "Al", "Al", "Al", "Al", "Al", "Al", "Al", "Ni", "Ni", "Ni", "Ni", "Ni", "Ni", "Ni", "Al", "Al", "Al", "Al", "Al", "Al", "Al", "Ni", "Ni", "Ni", "Ni", "Ni", "Ni", "Ni", "Al", "Al", "Al", "Al", "Al", "Al", "Al", "Ni", "Ni", "Ni", "Ni", "Ni", "Ni", "Ni"], "positions_angstrom": [[-7.32, -12.69, 5.5], [-5.855, -10.152, 5.5], [-8.785, -10.152, 5.5], [-4.39, -7.615, 5.5], [-7.32, -7.615, 5.5], [-2.925, -5.078, 5.5], [-5.855, -5.078, 5.5], [-1.46, -2.54, 5.5], [-4.39, -2.54, 5.5], [-4.39, 2.534, 5.5], [-2.925, -0.003, 5.5], [-5.86, -13.532, 6.962], [-4.395, -10.994, 6.962], [-7.325, -10.994, 6.962], [-7.325, -5.92, 6.962], [-5.86, -8.457, 6.962], [-5.86, -3.382, 6.962], [-4.395, -5.92, 6.962], [-4.395, -0.845, 6.962], [-2.93, -3.382, 6.962], [-8.79, -13.532, 6.962], [-1.465, -0.845, 6.962], [-7.325, -12.686, 8.377], [-5.86, -10.149, 8.377], [-8.79, -10.149, 8.377], [-4.395, -7.612, 8.377], [-7.325, -7.612, 8.377], [-2.93, -5.075, 8.377], [-5.86, -5.075, 8.377], [-1.465, -2.537, 8.377], [-4.395, -2.537, 8.377], [0.0, 0.0, 8.377], [-2.93, 0.0, 8.377], [-5.857, -13.544, 9.796], [-4.388, -10.995, 9.795], [-7.325, -10.989, 9.791], [-7.321, -5.924, 9.798], [-5.858, -8.458, 9.799], [-5.862, -3.382, 9.787], [-4.398, -5.908, 9.78], [-4.399, -0.841, 9.793], [-2.931, -3.381, 9.786], [-2.932, 1.681, 9.797], [-1.467, -0.839, 9.796], [-7.323, -12.691, 11.246], [-5.85, -10.15, 11.276], [-8.803, -10.164, 11.282], [-4.385, -7.596, 11.242], [-7.297, -7.605, 11.292], [-2.936, -5.058, 11.272], [-5.87, -5.055, 11.269], [-1.485, -2.524, 11.251], [-4.397, -2.53, 11.254], [-10.23, -12.714, 11.28], [-2.956, -0.023, 11.268], [-5.919, -13.55, 12.563], [-4.381, -10.997, 12.453], [-7.304, -10.974, 12.509], [-7.35, -5.88, 12.601], [-5.782, -8.429, 12.631], [-5.862, -3.36, 12.553], [-4.41, -5.923, 12.452], [-4.463, -0.861, 12.651], [-2.944, -3.364, 12.496], [-2.862, 1.67, 12.561], [-1.492, -0.862, 12.612], [-5.434, 0.399, 13.981], [-5.849, 3.319, 13.705], [-9.454, 0.163, 13.98], [-8.687, -5.699, 13.981], [-8.952, -2.851, 14.178], [-8.377, -8.641, 14.208], [-12.113, -9.041, 14.19], [-7.652, 1.782, 14.268], [-3.58, 1.986, 14.317], [-7.303, -1.077, 14.346], [-10.962, -4.515, 14.13], [-6.687, -4.178, 14.197], [-10.54, -7.207, 14.156], [-9.92, -10.496, 14.363], [-7.466, 0.306, 16.172], [-7.884, 3.132, 16.181], [-7.006, -2.692, 16.118], [-10.643, -5.878, 16.131], [-6.602, -5.595, 16.118], [-10.222, -8.794, 16.122], [-9.724, -11.793, 16.216], [-5.674, 1.904, 15.993], [-11.902, -10.532, 16.11], [-5.296, -1.009, 16.082], [-8.774, -4.345, 16.033], [-9.21, -1.379, 16.099], [-8.469, -7.124, 16.072], [-12.415, -7.54, 16.116], [-5.472, 0.422, 18.116], [-5.891, 3.322, 18.116], [-9.448, 0.059, 18.116], [-8.611, -5.74, 18.116], [-9.03, -2.84, 18.116], [-8.193, -8.64, 18.116], [-12.169, -9.002, 18.116], [-7.67, 1.69, 18.116], [-3.694, 2.053, 18.116], [-7.251, -1.209, 18.116], [-10.809, -4.472, 18.116], [-6.833, -4.109, 18.116], [-10.39, -7.371, 18.116], [-9.972, -10.271, 18.116], [-7.46, 0.241, 20.136], [-7.879, 3.14, 20.136], [-7.042, -2.659, 20.136], [-10.6, -5.921, 20.136], [-6.623, -5.559, 20.136], [-10.181, -8.821, 20.136], [-9.762, -11.721, 20.136], [-5.682, 1.872, 20.136], [-11.96, -10.452, 20.136], [-5.263, -1.028, 20.136], [-8.821, -4.29, 20.136], [-9.239, -1.39, 20.136], [-8.402, -7.19, 20.136], [-12.378, -7.552, 20.136]]}, "notes_on_the_results": {"warnings": ["The ceramic's top, from which the height is taken, is at its highest N, and 0.27 Å above the bare face's. Of the atoms in its outer 1 Å, 9 of 11 N have risen by 0.12 to 0.27 Å. The rest have kept their heights within 0.1 Å."]}, "run_times": ["search of a film's placings with PET-MAD (122 atoms): 63 s on 16 vCPUs (AMD EPYC).", "r²SCAN+rVV10 relaxation of a slab, 5 runs (56 to 122 atoms): 43 to 588 s each on 16 vCPUs (AMD EPYC, Intel Xeon)."]}